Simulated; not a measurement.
{"formula": "BaRuO4", "space_group": "P2_1/c", "property": "vacancy", "of": {"defect": "Ru vacancy", "charge": 0}, "method": {"name": "r²SCAN supercell, relaxed in a fixed cell", "program": "dft", "known_error": "In 25 pure metals the vacancy's energy was 0.3 eV from the measured one on average and up to 1.1 eV off, and five vacancies other than O's in compounds with a gap were 0.2 to 1.1 eV too low; no alloy or metallic compound was checked, and of magnetic compounds only two oxides, whose O vacancies were 0.3 and 0.9 eV too high."}, "notes": ["It is in an antiferromagnetic supercell of 96 atoms that repeats every 12.0 Å.", "In the compound the chemical potential of Ru is at most its element's, and wherever it is lower, the vacancy costs less by as much.", "Only the neutral defect was calculated, though in a crystal with a gap a charged one may cost less.", "The remaining notes are on the crystal's structure and ground state.", "r²SCAN can choose the wrong magnetic order, or give one to a crystal that really has none."], "caution": "The crystal's structure or ground state is in some doubt; see the notes after the results.", "values": {"formation_energy_with_its_atom_put_in_its_element_eV": 5.49, "the_same_with_no_atom_moved_eV": 11.79, "element_as": "hcp Ru (space group P6_3/mmc)", "change_of_net_moment_muB": 2.0}, "structure": {"cell": {"a": 7.259, "b": 7.825, "c": 9.084, "beta": 126.69}, "sites": [["Ba", "4e", 0.1707, 0.1571, 0.2771], ["Ru", "4e", 0.3103, 0.6698, 0.1965], ["O", "4e", 0.1079, 0.6602, 0.6124], ["O", "4e", 0.1976, 0.5028, 0.251], ["O", "4e", 0.3222, 0.621, 0.0111], ["O", "4e", 0.4034, 0.2264, 0.1272]], "relaxed_in": "r²SCAN", "starting_structure": "a calculated one from the Alexandria database"}, "ground_state": {"method": "r²SCAN", "program": "dft", "energy_above_hull_meV_per_atom": 2, "magnetic_order": "antiferromagnetic"}, "notes_on_the_results": {"notes": ["Relaxing moves the nearest atoms: 4 O by between 1.33 Å inwards and 0.92 Å outwards. That counts only the distance from the site, and the whole move is up to 1.86 Å. The distances that shorten by 0.4 Å or more, to under 3.6 Å, are 1 O–Ru from 3.25 to 1.87 Å, 1 O–O from 2.97 to 1.33 Å, 1 O–O from 2.83 to 1.36 Å, 1 Ba–O from 4.30 to 3.37 Å, 1 O–Ru from 3.66 to 3.20 Å, 1 O–O from 2.99 to 2.25 Å and 5 more, which may include new bonds.", "The crystal's gap in r²SCAN is 1.19 eV, and the vacancy leaves 2.0 empty states in it, about 0.8 eV above the valence band. Further empty levels lie down to about 0.2 eV under the conduction band.", "A learned potential (PET-OMat) gave DFT its first guess. It also pushed the atoms around this vacancy to look for other minima, and the lowest that it reached in that way led DFT to the form that counts. Such a search can miss a still lower one. Six further starting structures for DFT had a new bond or two between the vacancy's anions. Those gave no clearly lower form. Also relaxed: the same site from its first guess, 0.06 eV higher (its largest move is O's 1.92 Å and its shortest new contact is O–O at 1.33 Å); the same site from a starting structure with bonded anions, 0.19 eV higher (its largest move is O's 2.41 Å and its shortest new contact is O–O at 1.27 Å); the same site from a starting structure with bonded anions, 0.51 eV higher (its largest move is O's 1.47 Å and its shortest new contact is O–O at 1.22 Å); the same site from a starting structure with bonded anions, 0.84 eV higher; the same site from the undistorted crystal, 1.43 eV higher; the same site from a starting structure with bonded anions, 1.70 eV higher; the same site from a starting structure with bonded anions, 2.02 eV higher.", "The remaining notes are on the crystal's structure and ground state.", "Without a U, the gap in r²SCAN of a compound with moments on an open d shell can be several times too narrow.", "The ground state leaves out spin–orbit coupling, which is strong on Ru, and can change or remove the moments, and with them the order and any gap."]}, "run_times": {"this_property": ["The learned potential PET-OMat, relaxations of a supercell with a vacancy (95 atoms, 1 defect position): 4.9 min on 16 vCPUs (AMD EPYC).", "r²SCAN relaxation in a fixed cell, 10 runs (4 k-points, spin-polarised): from 89 s (96 atoms, 6 steps) to 10 min (95 atoms, 16 steps) on 16 vCPUs, summing to 51 min.", "r²SCAN single point, 8 runs (spin-polarised): from 18 s (48 atoms, 24 k-points) to 3.0 min (95 atoms, 12 k-points) on 16 vCPUs (AMD EPYC), summing to 11 min.", "Together these used 18 vCPU-hours.", "Its runs, timed or not, include those on the perfect crystal, but not any shared ones behind its element's energy."]}}